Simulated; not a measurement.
{"formula": "Rb2PbSnBr6", "space_group": "P2_1/c", "property": "Mössbauer parameters", "of": {"nucleus": "119Sn"}, "method": {"name": "r²SCAN+rVV10", "program": "dft", "known_error": "In our tests its isomer shifts missed 27 measured ones by 0.12 mm/s on average, and its splittings were typically a quarter off, and too large for tin(II)."}, "notes": ["The parameters are for atoms at rest. Velocities are for the γ ray of 23.87 keV. The splitting has the sign of eQVzz, for the excited level's tabulated quadrupole moment Q of −132 mb (Stone, IAEA, INDC(NDS)-0833, 2021).", "The isomer shift is against CaSnO₃ or SnO₂, from the density at the nucleus by a straight line that is fitted to the measured shifts of 27 sites. How well it ranks similar crystals hasn't been tested.", "Spin–orbit coupling is left out, which can move the gradients at and beside Pb and Sn. In our tests it moved some heavy elements' by next to nothing, and Bi's in Bi₂Se₃ by over half.", "The remaining notes are on the crystal's structure and ground state.", "Without spin–orbit coupling, the gap in r²SCAN+rVV10 of a compound of Pb, Bi or Po can be far wider than the real one, as it is in PbTe and Bi₂Te₃.", "With spin–orbit coupling a gap in r²SCAN+rVV10 is usually too narrow, so it needn't be nearer the real one than the gap without."], "structure": {"cell": {"a": 7.617, "b": 8.383, "c": 13.655, "beta": 123.76}, "sites": [["Rb", "4e", 0.2874, 0.0904, 0.7506], ["Pb", "2a", 0, 0, 0], ["Sn", "2d", 0.5, 0, 0.5], ["Br", "4e", 0.1463, 0.0236, 0.2527], ["Br", "4e", 0.2324, 0.6884, 0.0512], ["Br", "4e", 0.3754, 0.1932, 0.0518]], "relaxed_in": "r²SCAN+rVV10", "starting_structure": "a calculated one from the Alexandria database"}, "values": {"sites": {"Sn": {"isomer_shift_mm_per_s": 4.16, "quadrupole_splitting_mm_per_s": -0.11, "Vzz_1e21_V_per_m2": 1.28, "asymmetry": 0.33, "Vzz_axis": "at 86° to its shortest bond (to Br)"}}}, "ground_state": {"method": "r²SCAN+rVV10", "program": "dft", "energy_above_hull_meV_per_atom": 25, "magnetic_order": "none"}, "notes_on_the_results": {"notes": ["By Löwdin's projections, Sn's valence shell holds 1.93 s and 1.47 p electrons, of which the p orbital along the axis of Vzz holds 0.48 electrons, and the two across it 0.50 each on average. These counts move charge from anions to cations, so they compare only between sites with like neighbours, and to about 0.03 electron. In our tests an imbalance of under 0.2 electron followed the gradient poorly. In a few test crystals an s electron was worth about +3.6 mm/s of shift, and a p electron −0.4."]}, "run_times": {"this_property": ["r²SCAN+rVV10 single point with electric field gradients (20 atoms, 60 k-points): 15 s on 16 vCPUs (Intel Xeon).", "r²SCAN+rVV10 single point (20 atoms, 60 k-points): 29 s on 16 vCPUs (Intel Xeon).", "Together these used 12 vCPU-minutes."]}}